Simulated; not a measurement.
{"formula": "La2Ir2Zn3", "space_group": "C2/m", "property": "orbital make-up of the electronic states", "method": {"name": "r²SCAN, with Löwdin's projections of the states", "program": "our DFT code", "known_error": "In our tests on 61 crystals, our DFT code and VASP agreed within 0.05 eV on a centre and 1 point on a share nine times in ten, but another choice of orbitals often changes a share by 10 to 60% of itself, and typically moves a centre by 0.1 eV, or by 0.3 for an early metal's d and 0.7 for a metal's p."}, "notes": ["Our DFT code projects the states on free atoms' orbitals, made orthogonal by Löwdin's method, and our own script averages over energy, so counts and shares are approximate.", "A shell's centre is the mean energy of the middle 80% of its filled states, over all its element's atoms, and its marks are the means around their 10% and 90% points. Its count includes its share of the bonds, so a formally empty shell has one too.", "In our tests against measurement (in arXiv:1505.05245 and arXiv:2007.11150), r²SCAN put the d states of Zn and Cd 1.6 to 3.2 eV too high.", "Energies are from the Fermi level, and states are counted down to −12 eV, or −17 for La 5d and Zn 3d. A shell may have gaps between its marks, so its centre is a mean and needn't be a level. Weight in a distant band can pull a mark far out, and the centre too.", "Densities of states are of both spins, and are converged to about 5%, except beside narrow peaks and in dips. Those at the Fermi level are averaged over about 0.1 eV, so beside a steep edge they take in its tail.", "The rest of the states lies in shells that aren't named, such as most elements' outer s, or in no orbital, as between the atoms. Most metals' empty p shells aren't projected on, so their neighbours' counts and shares take in part of that weight.", "The d shell of La is wide enough to take in part of the neighbours' states, so its weight in the filled states and at the Fermi level can be too high.", "The f shell of La is empty in the free atom, so its count is mixed in from other states, and its weight in the filled states and at the Fermi level depends much on the projection.", "These states are calculated without spin–orbit coupling, which would split Ir 5d."], "structure": {"cell": {"a": 10.13, "b": 4.127, "c": 7.43, "beta": 114.09}, "sites": [["La", "4i", 0.358, 0, 0.2359], ["Ir", "4i", 0.3689, 0, 0.8048], ["Zn", "2a", 0, 0, 0], ["Zn", "4i", 0.1504, 0, 0.4424]], "relaxed_in": "r²SCAN", "starting_structure": "a calculated one from the Alexandria database"}, "values": {"filled_shells": {"La 5d": {"electrons_per_atom": 2.5, "centre_eV": -2.62, "lower_mark_eV": -5.8, "upper_mark_eV": -0.5}, "La 4f": {"electrons_per_atom": 0.2, "centre_eV": -1.85, "lower_mark_eV": -4.1, "upper_mark_eV": -0.3}, "Ir 5d": {"electrons_per_atom": 8.3, "centre_eV": -2.49, "lower_mark_eV": -4.3, "upper_mark_eV": -1.2}, "Zn 3d": {"electrons_per_atom": 9.9, "centre_eV": -7.27, "lower_mark_eV": -7.6, "upper_mark_eV": -6.9}}, "states_at_the_fermi_level_per_eV_per_atom": 0.49, "mean_states_per_eV_per_atom_in_ranges_from_the_fermi_level": {"−1.5 to 0 eV": 0.54, "−0.3 to 0 eV": 0.47, "0 to 0.3 eV": 0.47, "0 to 1.5 eV": 0.57}, "shares_at_the_fermi_level_percent": {"La 5d": 35, "Ir 5d": 22, "La 4f": 5, "Zn 3d": 1, "the rest": 36}, "states_at_the_fermi_level_per_eV_per_atom_of_its_element": {"La 5d": 0.6, "La 4f": 0.094, "Ir 5d": 0.39, "Zn 3d": 0.011}}, "ground_state": {"method": "r²SCAN", "program": "our DFT code", "energy_above_hull_meV_per_atom": 16, "magnetic_order": "none"}, "notes_on_the_results": {"notes": ["Within 1.5 eV of the Fermi level the density of states, per eV and atom and averaged over about 0.1 eV, is highest (0.77) at +1.20 eV. Within 1.5 eV of the Fermi level it is lowest (0.38) at −0.50 eV."]}, "run_times": {"this_property": ["Our DFT code, r²SCAN single point with density of states (7 atoms, 10×10×10 k-mesh, 17×17×17 k-mesh for the density of states): 58 s on 16 vCPUs (AMD EPYC)."]}}